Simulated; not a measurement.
{"formula": "Ba3O2(PO4)", "space_group": "Cm", "property": "magnetic ground state among collinear orders", "method": {"name": "r²SCAN", "program": "dft", "known_error": "On insulators without a U in our tests, it told rightly whether a magnet has a net moment or is an antiferromagnet in 124 of 135, missed measured ordered moments by 0.4 μB on average, and gave an order to 9 of 22 that really have none. Its competing phases and elements may have used any of our builds. Put on one zero, their energies agreed within 0.13 meV per atom in nine of ten, but about one magnetic run in fifty ended in another state."}, "notes": ["The moments are spins alone, and a site's is that within a sphere whose radius is about 0.4 of its atom's shortest bond.", "A label such as O6 counts that element's sites, in the structure's order.", "Where the moments lie on non-metals, the gap in r²SCAN can be far narrower than a hybrid functional's."], "caution": "Some of these results are doubtful; see the notes after them.", "values": {"magnetic_order": "antiferromagnetic", "kind_of_order_is_decided_in_this_method": true, "net_moment_μB_per_formula_unit": 0.0, "site_moments_μB": {"O6": [0.48, -0.48], "O5": [0.46, -0.46]}, "list_of_orders": [{"order": "parallel spins", "energy_meV_per_magnetic_atom": 0}, {"order": "spins opposed in none of the O–O pairs at 2.79 Å, none at 3.38 Å and half at 6.84 Å", "energy_meV_per_magnetic_atom": 0.0}, {"order": "spins opposed in none of the O–O pairs at 2.79 Å, none at 3.38 Å and all at 6.84 Å", "energy_meV_per_magnetic_atom": 0.0}, {"order": "spins opposed in none of the O–O pairs at 2.79 Å, all at 3.38 Å and all at 6.84 Å", "energy_meV_per_magnetic_atom": 2.0}, {"order": "the ground state's order (spins opposed in half of the O–O pairs at 2.79 Å, none at 3.38 Å and half at 6.84 Å)", "energy_meV_per_magnetic_atom": 14.0}]}, "structure": {"cell": {"a": 13.269, "b": 10.46, "c": 5.514, "beta": 90.54}, "sites": [["Ba", "2a", 0, 0, 0], ["Ba", "2a", 0.2146, 0, 0.5056], ["Ba", "4b", 0.0029, 0.3059, 0.4736], ["Ba", "4b", 0.2311, 0.3041, 0.9773], ["P", "2a", 0.4147, 0, 0.9303], ["P", "2a", 0.8108, 0, 0.4425], ["O", "2a", 0.4065, 0, 0.2103], ["O", "2a", 0.5258, 0, 0.8457], ["O", "2a", 0.7006, 0, 0.3462], ["O", "2a", 0.8149, 0, 0.7223], ["O", "4b", 0.1048, 0.1637, 0.757], ["O", "4b", 0.1172, 0.1618, 0.2162], ["O", "4b", 0.3616, 0.1206, 0.8239], ["O", "4b", 0.3652, 0.3789, 0.3453]], "relaxed_in": "r²SCAN", "starting_structure": "a calculated one from the Alexandria database"}, "ground_state": {"method": "r²SCAN", "program": "dft", "energy_above_hull_meV_per_atom": 115}, "notes_on_the_results": {"notes": ["By their coarse meshes of k-points, the list's energies can be several meV off.", "The crystal's relaxation began in space group Cmc2_1 with 20 atoms in the primitive cell, and didn't keep that symmetry.", "Spins are parallel out to 2.54 Å, and opposed in all of the O5–O6 pairs at 2.99 Å and in none of the O6–O6 pairs at 3.39 Å. The spins form (−1 1 1) layers 1.0 to 1.8 Å apart, three up and three down.", "This is the lowest state found from 17 collinear starts. The list's distances and energies, per magnetic atom, are from rougher runs with fewer k-points, on the structure to which parallel spins first relaxed. With the two compared states relaxed and with the full k-points, this state lies 4.7 meV per magnetic atom below parallel spins. The list leaves out further states, from +2.0 up. In the list, the states at 0, 0.0 and +2.0 are metals. The atoms that count as magnetic here are 1/3 of the O.", "This order ends lower than in the list, after a relaxation that strains the crystal by up to 1.1% and shifts atoms by up to 0.12 Å.", "Parallel spins gain 13.0 meV per magnetic atom by a distortion that changes the crystal's symmetry, to which an opposed order led, and the comparison allows for that."]}}